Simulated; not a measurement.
{"formula": "SrMgF4", "space_group": "P2_1", "property": "relaxed structure and ground state", "method": {"name": "r²SCAN0", "program": "dft", "in_general": "The crystal is relaxed with density functional theory in a plane-wave PAW code, using r²SCAN0, a hybrid of r²SCAN with a quarter of exact exchange, with spin. DFT starts from a learned potential's guess (PET-MAD or PET-OMat) where that lies near the starting structure, and from the starting structure too where the guess goes far. A few collinear magnetic orders are tried wherever a moment survives, and the relaxation keeps the starting symmetry unless such an order lowers it. All this is at 0 K, for perfectly ordered crystals, without zero-point energy, spin–orbit coupling, a Hubbard U or long-range dispersion forces. Here r²SCAN relaxes each crystal first and searches its magnetic orders. r²SCAN0 then relaxes it again on a coarser k-mesh, and its energy is corrected to the usual mesh by the change that r²SCAN shows between the two. In HSE06, where we tested it, that leaves an error of about 2 meV per atom in an insulator, and up to 20 in a metal. Where both functionals give a crystal no moments and a gap of over 0.15 eV, and r²SCAN shows that the coarser mesh displaces its structure, that is corrected in the same way."}, "values": {"volume_Å3_per_atom": 13.0, "density_g_per_cm3": 4.0, "formation_energy_eV_per_atom": -4.11, "band_gap_eV": 10.45, "least_direct_gap_eV": 10.45, "magnetic_order": "none"}, "structure": {"cell": {"a": 7.43, "b": 16.798, "c": 7.764, "beta": 105.01}, "sites": [["Sr", "2a", 0.1588, 0, 0.1636], ["Sr", "2a", 0.1541, 0.67, 0.661], ["Sr", "2a", 0.1687, 0.3348, 0.6655], ["Sr", "2a", 0.1825, 0.6793, 0.1681], ["Sr", "2a", 0.2151, 0.0181, 0.6828], ["Sr", "2a", 0.2314, 0.3536, 0.1827], ["Mg", "2a", 0.3266, 0.8594, 0.4564], ["Mg", "2a", 0.3265, 0.857, 0.9561], ["Mg", "2a", 0.3317, 0.1933, 0.9598], ["Mg", "2a", 0.3381, 0.1924, 0.4557], ["Mg", "2a", 0.3378, 0.5243, 0.462], ["Mg", "2a", 0.3422, 0.5248, 0.9583], ["F", "2a", 0.09, 0.9195, 0.8723], ["F", "2a", 0.0962, 0.5838, 0.3871], ["F", "2a", 0.099, 0.9244, 0.4277], ["F", "2a", 0.1008, 0.2587, 0.9267], ["F", "2a", 0.1127, 0.2594, 0.3754], ["F", "2a", 0.1117, 0.5886, 0.9127], ["F", "2a", 0.1608, 0.7655, 0.4271], ["F", "2a", 0.1712, 0.1, 0.4015], ["F", "2a", 0.1722, 0.4332, 0.9036], ["F", "2a", 0.177, 0.0987, 0.938], ["F", "2a", 0.2117, 0.4256, 0.4451], ["F", "2a", 0.2087, 0.7562, 0.9106], ["F", "2a", 0.2776, 0.1906, 0.6929], ["F", "2a", 0.279, 0.8591, 0.1949], ["F", "2a", 0.337, 0.5458, 0.7099], ["F", "2a", 0.3488, 0.5077, 0.2117], ["F", "2a", 0.381, 0.8702, 0.719], ["F", "2a", 0.3822, 0.2067, 0.2189], ["F", "2a", 0.4214, 0.972, 0.4571], ["F", "2a", 0.4244, 0.9678, 0.0041], ["F", "2a", 0.4313, 0.3051, 0.951], ["F", "2a", 0.4345, 0.6338, 0.4482], ["F", "2a", 0.451, 0.298, 0.523], ["F", "2a", 0.4516, 0.6299, 0.0356]], "relaxed_in": "r²SCAN0", "starting_structure": "a measured one from the Crystallography Open Database", "before_relaxation": {"space_group": "P2_1", "cell": {"a": 7.493, "b": 16.925, "c": 7.825, "beta": 105.04}, "sites": [["Sr", "2a", 0.1619, 0, 0.1651], ["Sr", "2a", 0.1635, 0.6701, 0.6649], ["Sr", "2a", 0.1692, 0.3342, 0.6655], ["Sr", "2a", 0.1836, 0.6773, 0.1689], ["Sr", "2a", 0.2084, 0.0159, 0.6802], ["Sr", "2a", 0.2217, 0.3509, 0.1805], ["Mg", "2a", 0.329, 0.8571, 0.4579], ["Mg", "2a", 0.3296, 0.8553, 0.9568], ["Mg", "2a", 0.3317, 0.1908, 0.9597], ["Mg", "2a", 0.3367, 0.1904, 0.4568], ["Mg", "2a", 0.3366, 0.5228, 0.4621], ["Mg", "2a", 0.3408, 0.523, 0.9577], ["F", "2a", 0.0934, 0.9186, 0.8749], ["F", "2a", 0.0952, 0.5835, 0.3906], ["F", "2a", 0.0993, 0.922, 0.4246], ["F", "2a", 0.1006, 0.2561, 0.9221], ["F", "2a", 0.1079, 0.2565, 0.3804], ["F", "2a", 0.1103, 0.5874, 0.9095], ["F", "2a", 0.1631, 0.7637, 0.4274], ["F", "2a", 0.1717, 0.0972, 0.4035], ["F", "2a", 0.1715, 0.4314, 0.9036], ["F", "2a", 0.1778, 0.0958, 0.9344], ["F", "2a", 0.2035, 0.4248, 0.4416], ["F", "2a", 0.2036, 0.7564, 0.9114], ["F", "2a", 0.2838, 0.1893, 0.6962], ["F", "2a", 0.2872, 0.8586, 0.1963], ["F", "2a", 0.3337, 0.5418, 0.7102], ["F", "2a", 0.3437, 0.5101, 0.2099], ["F", "2a", 0.3753, 0.867, 0.719], ["F", "2a", 0.3776, 0.2042, 0.2174], ["F", "2a", 0.4252, 0.97, 0.4613], ["F", "2a", 0.4286, 0.966, 0.0008], ["F", "2a", 0.4302, 0.3029, 0.9537], ["F", "2a", 0.4351, 0.6329, 0.4534], ["F", "2a", 0.4467, 0.297, 0.5192], ["F", "2a", 0.4481, 0.6293, 0.0251]]}}, "measured": ["Measured at 298 K: a = 7.493 Å, b = 16.925 Å, c = 7.825 Å and β = 105.04° (Ishizawa et al., Acta Crystallographica C, 2001; COD 2012071). The relaxed volume is 2.3% smaller. In the measured cell, the relaxed fractional coordinates put every atom within 0.09 Å of its measured place."], "notes_on_the_results": {"notes": ["Relaxed SrMgF₄: space group P2_1, 72 atoms in the primitive cell, 13.00 Å³ per atom, 4.00 g/cm³", "Neighbours: Sr1 and Sr3 have 9 F at 2.37 to 2.68 Å. Sr2 has 10 F (7 at 2.37 to 2.62 and 3 at 3.04 to 3.38 Å) and 2 Mg at 3.37 and 3.40 Å [2 more F at 3.66 to 3.74 Å]. Sr4 and Sr5 have 10 F at 2.43 to 3.13 Å [more F from 3.41 Å]. Sr6 has 10 F at 2.41 to 2.88 Å. Mg1, Mg2, Mg3, Mg4, Mg5 and Mg6 have 6 F at 1.89 to 2.03 Å [MgF₆ octahedron, angles 77 to 102°]. F1, F2, F3, F4, F5, F6, F7, F8 and F9 have 1 Mg at 1.96 to 2.01 Å and 3 Sr at 2.43 to 2.64 Å. F10 has 1 Mg at 1.94 Å and 3 Sr (1 at 2.44, 1 at 2.48 and 1 at 2.92 Å). F11 and F12 have 1 Mg at 1.89 to 1.90 Å and 2 Sr at 2.37 to 2.43 Å. F13, F14 and F22 have 2 Mg at 1.93 to 2.01 Å (138 to 160° apart) and 2 Sr (1 at 2.52 to 2.59 and 1 at 2.93 to 3.10 Å). F15 and F24 have 2 Mg at 1.92 to 1.97 Å (141 to 159° apart) and 1 Sr at 2.47 to 2.61 Å. F16 has 2 Mg at 1.98 and 1.99 Å (163° apart) and 3 Sr (1 at 2.72, 1 at 3.12 and 1 at 3.13 Å). F17, F19, F20, F21 and F23 have 2 Mg at 1.92 to 2.03 Å (135 to 154° apart) and 2 Sr at 2.59 to 2.88 Å. F18 has 2 Mg at 1.96 Å (156° apart) and 2 Sr at 2.70 and 3.38 Å. The shortest Sr–Mg distance is 3.29 Å, Mg–Mg 3.66 Å and Sr–Sr 3.87 Å.", "Formation energy: −4.110 eV per atom, from fcc Sr (space group Fm-3m, ferromagnetic in the lowest state that our search found in r²SCAN0, unlike the real metal), hcp Mg (space group P6_3/mmc) and F₂ molecules.", "Magnetism: no moments.", "r²SCAN had relaxed the crystal to 13.21 Å³ per atom.", "Band gap (r²SCAN0): 10.45 eV, direct, at Γ. On this structure r²SCAN's gap is 7.82 eV, and direct."]}, "run_times": {"this_calculation": ["The learned potential PET-MAD, first guess at the structure, which DFT may not use (72 atoms): 14 s on 4 vCPUs (Intel Xeon).", "r²SCAN single point, 3 runs (72 atoms): from 52 s (12 k-points, spin-polarised) to 1.7 min (48 k-points) on 16 vCPUs, summing to 3.6 min.", "r²SCAN single point (72 atoms, 6 k-points): 40 s on 4 vCPUs (Intel Xeon).", "r²SCAN relaxation (72 atoms, 12 k-points, 4 steps): 42 s on 16 vCPUs (Intel Xeon).", "r²SCAN0 relaxation (72 atoms, 6 k-points, 5 steps): 2.4 min on 32 vCPUs (AMD EPYC).", "r²SCAN single point with band energies, 2 runs (72 atoms, 12 k-points): 68 s (bands at 5 k-points) and 91 s (bands at 42 k-points) on 16 vCPUs.", "r²SCAN0 single point (72 atoms, 6 k-points): 75 s on 32 vCPUs (AMD EPYC).", "Together these used 3.9 vCPU-hours."]}}